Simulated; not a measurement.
{"formula": "SrZn2Al", "space_group": "Pnma", "property": "relaxed structure and formation energy", "method": {"name": "r²SCAN", "program": "dft", "known_error": "On alloys and other crystals with few anions or none in our tests, it missed measured formation enthalpies by 0.05 eV per atom and volumes by 1.5% on average. Its competing phases and elements may have used any of our builds. Put on one zero, their energies agreed within 0.13 meV per atom in nine of ten, but about one magnetic run in fifty ended in another state."}, "notes": ["A learned potential took the relaxation's first steps, and DFT finished it. No distortion of lower symmetry was looked for, except any that an order of spins or orbitals brings, so the crystal may be unstable against one.", "The hull is built from a list of measured and predicted phases of these elements, in the same method. Most of those were relaxed by a learned potential and then loosely by DFT, which in a few left the potential's cell as it was.", "The states at the Fermi level are averaged over about 0.1 eV.", "A label such as Zn1 counts that element's sites, in the structure's order.", "The formation energy is relative to fcc Sr (ferromagnetic in r²SCAN, unlike the real metal; the moments lower that metal by about 8 meV per Sr atom), hcp Zn and fcc Al.", "Our list of phases has no other structure of this formula, so none was compared."], "values": {"formation_energy_eV_per_atom": -0.257, "energy_above_hull_meV_per_atom": 41, "cohesive_energy_eV_per_atom": 2.34, "band_gap_eV": 0.0, "states_at_fermi_level_per_eV_per_atom": 0.38, "unenhanced_sommerfeld_coefficient_mJ_per_K2_per_mol_of_atoms": 0.89, "density_g_per_cm3": 4.57, "volume_Å3_per_atom": 22.29, "magnetic_order": "none", "dimensions_of_bonding": 3, "is_polar": false, "nearest_neighbours_Å": {"Zn–Zn": 2.51, "Zn–Al": 2.58, "Sr–Zn": 3.29}, "neighbours": {"Sr": "8 Zn at 3.29 to 3.62 Å, 5 Al (2 at 3.47, 1 at 3.54 and 2 at 3.58 Å) and 2 Sr at 3.81 Å", "Zn1": "5 Zn (1 at 2.51, 2 at 2.56 and 2 at 2.90 Å), 1 Al at 2.68 Å and 5 Sr (2 at 3.41, 1 at 3.49 and 2 at 3.62 Å)", "Zn2": "3 Zn (1 at 2.51 and 2 at 2.56 Å), 3 Al (1 at 2.58 and 2 at 2.60 Å) and 3 Sr (1 at 3.29 and 2 at 3.31 Å)", "Al": "4 Zn (1 at 2.58, 2 at 2.60 and 1 at 2.68 Å), 2 Al at 2.92 Å and 5 Sr (2 at 3.47, 1 at 3.54 and 2 at 3.58 Å)"}, "lowest_mixture_of_other_formulas": [{"formula": "SrZn2Al2", "space_group": "I4/mmm", "share_of_atoms": 0.625, "formation_energy_eV_per_atom": -0.329, "structure_is_by_analogy": true}, {"formula": "SrZn2", "space_group": "Imma", "share_of_atoms": 0.375, "formation_energy_eV_per_atom": -0.246, "structure_is_from": "the Materials Project"}], "energy_above_that_mixture_meV_per_atom": 41}, "structure": {"cell": {"a": 7.279, "b": 4.182, "c": 11.714}, "sites": [["Sr", "4c", 0.2435, 0.25, 0.2015], ["Zn", "4c", 0.0659, 0.25, 0.9245], ["Zn", "4c", 0.2545, 0.25, 0.4826], ["Al", "4c", 0.4342, 0.25, 0.9234]], "relaxed_in": "r²SCAN", "before_relaxation": {"source": "a calculated one from the Alexandria database", "space_group": "Pnma", "cell": {"a": 7.26, "b": 4.252, "c": 11.709}, "sites": [["Sr", "4c", 0.2414, 0.25, 0.1976], ["Zn", "4c", 0.066, 0.25, 0.911], ["Zn", "4c", 0.2567, 0.25, 0.4783], ["Al", "4c", 0.439, 0.25, 0.9182]]}}, "notes_on_the_results": {"notes": ["No lower state came from starting with parallel spins."]}, "run_times": {"relaxation_and_ground_state": ["The learned potential PET-MAD, first guess at the structure, which DFT may not use (16 atoms): 15 s on 4 vCPUs (AMD EPYC).", "r²SCAN single point, 2 runs (16 atoms): 18 s (135 k-points, light settings) and 27 s (24 k-points, spin-polarised) on 4 vCPUs (AMD EPYC).", "r²SCAN single point, 3 runs (16 atoms): from 11 s to 12 s (both of those: 135 k-points, spin-polarised, light settings) on 16 vCPUs (AMD EPYC), summing to 35 s.", "r²SCAN relaxation, 2 runs (16 atoms): 16 s (112 k-points, 6 steps) and 19 s (240 k-points, 4 steps) on 16 vCPUs (AMD EPYC).", "r²SCAN single point with band energies (16 atoms, 120 k-points, bands at 120 k-points): 20 s on 16 vCPUs (AMD EPYC).", "Together these used 28 vCPU-minutes."]}}